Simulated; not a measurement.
{"formula": "BaIn2(P2O7)2", "space_group": "C2/c", "property": "large polarons", "method": {"name": "r²SCAN, by Fröhlich's model and Feynman's solution of it, from the band masses, the Born charges and the vibrations at Γ", "program": "dft", "known_error": "In our tests on six simple semiconductors and halides, the electrons' coupling lay within 20% of the value that follows from measurements in five (listed by Devreese, arXiv:cond-mat/0004497) and was half of it in CuCl (whose measured phonon we took from memory), and holes, edges of d or f bands and compounds of Pb, Bi or Po weren't tested."}, "notes": ["Spin–orbit coupling is left out. Where an edge is made of the levels of In, other than s levels, it can change that carrier's mass severalfold, and the other values change with the mass.", "Masses are in electron masses, at the polar phonons' energy from each band edge, and α is the Fröhlich coupling. The model leaves out short-range forces, which can trap a carrier whatever its α.", "Here k is in the reciprocal vectors of the cell that is given.", "The remaining notes are on the crystal's structure and ground state.", "The gap in r²SCAN is typically 20 to 30% too narrow, by our tests."], "caution": "Some of these results are doubtful; see the notes after them.", "values": {"electron_frohlich_coupling": null, "electron_polaron_binding_meV": null, "electron_polaron_mass_m_e": null, "hole_frohlich_coupling": null, "hole_polaron_binding_meV": null, "hole_polaron_mass_m_e": null, "mean_longitudinal_polar_phonon_meV": null}, "structure": {"cell": {"a": 10.946, "b": 10.685, "c": 9.914, "beta": 103.54}, "sites": [["Ba", "4c", 0.25, 0.25, 0], ["In", "4a", 0, 0, 0], ["In", "4e", 0, 0.4462, 0.25], ["P", "8f", 0.0559, 0.309, 0.5605], ["P", "8f", 0.2245, 0.0449, 0.3002], ["O", "8f", 0.0158, 0.1785, 0.5941], ["O", "8f", 0.0373, 0.402, 0.9017], ["O", "8f", 0.0683, 0.3198, 0.4129], ["O", "8f", 0.1347, 0.0863, 0.1666], ["O", "8f", 0.1637, 0.0143, 0.418], ["O", "8f", 0.187, 0.4386, 0.2143], ["O", "8f", 0.1905, 0.3301, 0.6639]], "relaxed_in": "r²SCAN", "starting_structure": "a calculated one from the Materials Project"}, "ground_state": {"method": "r²SCAN", "program": "dft", "energy_above_hull_meV_per_atom": 0, "magnetic_order": "none"}, "notes_on_the_results": {"notes": ["A polar vibration is so soft that the coupling depends on small errors in the forces. The lowest polar one lies at 27 cm⁻¹, and its kinetic energy is 79% Ba. Adding (2.5 meV)² to the square of each vibration's energy changes the coupling by more than our limit of 8%.", "ε∞ is 2.76 and ε₀ is 9.77, and 1/ε∞ − 1/ε₀, as a mean over directions, is 0.256. The longitudinal polar modes that screen most lie between 5 and 150 meV. One mean stands for them only roughly. Of all this, only ε∞ counts as a value.", "Electrons, at Γ: the conductivity mass is 0.51, and α uses ⟨√m⟩² = 0.51. Summed over the polar modes, α is 4.03, and with a mean phonon of 38 meV the length √(ħ/2mω) is 14.1 Å. The polaron is bound by 161 meV, and its mass is 1.3. None of these numbers for the electrons counts as a value, since they rest on that soft vibration.", "Holes, at the zone-boundary point k = (0, 1, 0): the conductivity mass is 4.8, and α uses ⟨√m⟩² = 5.8. Summed over the polar modes, α is 14.31, and with a mean phonon of 36 meV the length √(ħ/2mω) is 4.3 Å. The polaron is bound by 888 meV, and its mass is 6700. With the band's anisotropy, the coupling is taken to add to the polaron's mass as α = 17.00 would in a round band. By direction and band, the masses run from about 2.9 to 27 or more, so one mass stands for them only roughly. The polaron's binding and mass are unsure, since so strongly coupled a carrier may well trap itself and hop, which a large polaron's model doesn't describe. Another valley at Γ, 0.06 eV further from the gap, is left out. None of these numbers for the holes counts as a value, since they rest on that soft vibration."]}, "run_times": {"this_property": ["r²SCAN DFPT Γ-point phonons, permittivity and Born charges with their ground state (42 atoms, 18 k-points, further k-points of its own for the field's response): 2.5 min on 16 vCPUs (AMD EPYC).", "r²SCAN single point with band energies, 4 runs (42 atoms, 18 k-points): from 9 s (bands at 5 k-points) to 53 s (bands at 105 k-points) on 16 vCPUs (AMD EPYC), summing to 2.0 min.", "Together these used 71 vCPU-minutes."]}}